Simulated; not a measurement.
{"formula": "C32H28N10O4S2", "space_group": "P-1", "property": "effective masses", "method": {"name": "r²SCAN+rVV10 without spin–orbit coupling or phonons, as the bare bands' conductivity masses, averaged over each edge's carriers at 300 K", "program": "The DFT code and BoltzTraP2 26.3.1"}, "notes": ["A carrier's mass is the harmonic mean over directions.", "The distance to the next band is the least at one k-point, among the states within 0.1 eV of the edge.", "A density-of-states mass gives the effective density of states at 300 K, and can lie under the conductivity mass where a band isn't parabolic.", "Values are capped at 50 mₑ. A heavier mass is only rough, and the interpolation's noise can make it far too light.", "Coordinates of k are in the reciprocal axes of the conventional cell.", "The remaining notes are on the crystal's structure and ground state.", "In a crystal of molecules, the gap in r²SCAN+rVV10 was typically 35 to 45% narrower than by G₀W₀ in our tests."], "caution": "Some of these results are doubtful; see the notes after them.", "values": {"electron_mass_mₑ": 2.3, "electron_masses_by_direction_mₑ": {"at 4° from the normal to the bc plane": 1.0, "along b": 3.3, "normal to the ab plane": "over 50"}, "electron_density_of_states_mass_mₑ": 2.6, "effective_density_of_conduction_states_at_300_K_per_cm3": 1e+20, "conduction_bottom_at": "zone-boundary point k = (0.5, 0.5, 0.5)", "distance_to_the_next_conduction_band_eV": 0.59, "hole_mass_mₑ": "over 50", "hole_masses_by_direction_mₑ": {"at 17° from c": 36, "at 9° from b": "over 50", "at 17° from the normal to the bc plane": "over 50"}, "hole_density_of_states_mass_mₑ": 20, "effective_density_of_valence_states_at_300_K_per_cm3": 2.2e+21, "valence_top_at": "zone-boundary point k = (0, 0.5, 0)", "distance_to_the_next_valence_band_eV": 0.0}, "structure": {"cell": {"a": 5.536, "b": 7.968, "c": 17.574, "alpha": 81.03, "beta": 84.57, "gamma": 78.04}, "sites": [["C", "2i", 0.0274, 0.2657, 0.4835], ["C", "2i", 0.052, 0.621, 0.7645], ["C", "2i", 0.0514, 0.0828, 0.6056], ["C", "2i", 0.0605, 0.7649, 0.798], ["C", "2i", 0.1614, 0.1291, 0.5323], ["C", "2i", 0.1792, 0.8253, 0.3729], ["C", "2i", 0.2034, 0.6519, 0.4898], ["C", "2i", 0.2418, 0.5576, 0.7106], ["C", "2i", 0.2649, 0.8453, 0.7807], ["C", "2i", 0.2928, 0.3349, 0.0165], ["C", "2i", 0.3558, 0.8623, 0.9607], ["C", "2i", 0.3743, 0.3747, 0.9401], ["C", "2i", 0.3928, 0.7141, 0.0821], ["C", "2i", 0.3979, 0.0391, 0.509], ["C", "2i", 0.4453, 0.6415, 0.6939], ["C", "2i", 0.4576, 0.7824, 0.7292], ["H", "2i", 0.0402, 0.0502, 0.9336], ["H", "2i", 0.0933, 0.1838, 0.1635], ["H", "2i", 0.105, 0.4427, 0.2221], ["H", "2i", 0.1006, 0.3067, 0.4259], ["H", "2i", 0.1181, 0.3405, 0.7002], ["H", "2i", 0.1459, 0.9766, 0.6449], ["H", "2i", 0.1139, 0.3987, 0.0394], ["H", "2i", 0.2651, 0.8568, 0.3157], ["H", "2i", 0.2652, 0.4689, 0.8992], ["H", "2i", 0.3089, 0.5459, 0.527], ["H", "2i", 0.3119, 0.6933, 0.1406], ["H", "2i", 0.3754, 0.3741, 0.6404], ["H", "2i", 0.3854, 0.1541, 0.2834], ["H", "2i", 0.4067, 0.4081, 0.3465], ["O", "2i", 0.0504, 0.1635, 0.7975], ["O", "2i", 0.5064, 0.0794, 0.7998], ["N", "2i", 0.2131, 0.988, 0.9124], ["N", "2i", 0.2235, 0.4244, 0.6734], ["N", "2i", 0.2559, 0.8318, 0.033], ["N", "2i", 0.3067, 0.6941, 0.4194], ["N", "2i", 0.4247, 0.2173, 0.0669], ["S", "2i", 0.2676, 0.0343, 0.8181]], "relaxed_in": "r²SCAN+rVV10", "starting_structure": "a measured one from the Crystallography Open Database"}, "ground_state": {"method": "r²SCAN+rVV10", "program": "dft", "energy_above_hull_meV_per_atom": 255, "magnetic_order": "none"}, "notes_on_the_results": {"notes": ["Electrons, whose edge lies at the zone-boundary point k = (0.5, 0.5, 0.5): 1.02 mₑ at 4° from the normal to the bc plane, 3.28 along b and over 100000 normal to the ab plane, with a harmonic mean of 2.34. Their density-of-states mass, with all bands and valleys, is 2.59 mₑ. At the edge's own wavevector, the next band lies 0.68 eV higher. Among the states within 0.1 eV of the edge, that vertical distance falls to about 0.59 eV.", "The valence band comes within 0.02 eV of its top at the zone-boundary point k = (0.5, 0.5, 0.5) too.", "Holes, whose edge lies at the zone-boundary point k = (0, 0.5, 0): 35.8 mₑ at 17° from c, 99 at 9° from b and 580 at 17° from the normal to the bc plane, with a harmonic mean of 75. Their band comes within 0.02 eV of that edge at the zone-boundary point k = (0.5, 0.5, 0.5), where the gap counts as direct. Their density-of-states mass, with all bands and valleys, is 19.8 mₑ. At the edge's own wavevector, the next band lies 0.05 eV lower. Among the states within 0.1 eV of the edge, that vertical distance falls to zero.", "The interpolation failed our checks on a uniform k-mesh of 80 points, so these masses are from one of 224, with any finer points near the band edges.", "The remaining notes are on the crystal's structure and ground state.", "Its volume ends 6% smaller than in the measured structure from which it began. The calculation leaves out thermal and zero-point expansion."], "on_the_method": {"known_error": "We have no test on crystals of molecules or on bands as narrow as its holes', whose masses depend strongly on the functional, and whose real carriers often hop as small polarons."}}, "run_times": {"this_property": ["r²SCAN+rVV10 single point with band energies, 12 runs (76 atoms, 16 k-points): from 8 s (bands at 2 k-points) to 2.5 min (bands at 320 k-points) on 16 vCPUs (AMD EPYC), summing to 12 min.", "BoltzTraP2, band interpolation and Boltzmann transport, 2 runs (76 atoms, 3 bands): 3 s (338 irreducible k-points) and 16 s (1,224 irreducible k-points) on 4 vCPUs (AMD EPYC).", "Together these used 3.3 vCPU-hours."]}}